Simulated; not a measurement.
{"conductor": "Al (fcc)", "boundary": "Σ11 (113)[1-10] symmetric tilt boundary", "disorientation_deg": 50.5, "guest": "O", "series": ["The resistance that guests add to the Σ11 (113)[1-10] symmetric tilt boundary of Al (fcc)", "The resistance that O adds to conductors' grain boundaries"], "method": "Landauer transmission at zero bias between two semi-infinite perfect crystals, from plane-wave PAW DFT in our DFT code, in r²SCAN, PBEsol and LAK (the meta-GGA of Lebeda, Aschebrock and Kümmel), all on one structure. The junction's potential comes from a slab of 40 atoms, with about 15 Å or more of each crystal, k-points that span 38 Å or more, a Gaussian smearing of 0.1 eV and no search for lower electronic states. Each crystal's potential comes from a bulk run of its own. The plane waves fade out smoothly around 540 eV in r²SCAN, 510 eV in PBEsol and 570 eV in LAK. The conductance per area, G, is averaged over the electrons' energies at 300 K, with the atoms at rest, and is summed over 1,217 inequivalent k-points in r²SCAN, which the program refined. With G₁ and G₂ the perfect crystals' ballistic conductances, the specific resistance is 1/G − (1/G₁ + 1/G₂)/2, a formula that takes the arriving electrons' directions to be randomised. 1 fΩ m² is 10⁻¹⁵ Ω m². Those sizes and methods are of the cell with 7.56 guests per nm². The clean boundary has the same cutoffs, in its own repeat.", "structure_found_by": "The clean boundary is flat, ordered and at 0 K. 2,033 trials on interatomic potentials, ranked by the learned potential PET-MAD, proposed its forms. r²SCAN relaxed the best in a periodic bicrystal, whose boundaries are about 13 Å apart, and this is the lowest that ended soundly, or the simplest that ties with it. It was then set between two perfect crystals at r²SCAN's lattice, which were held at the offset of that bicrystal's grains, and r²SCAN relaxed the 18 Å between them again, in a slab with about 7 Å or more of each. At 1.08 guests per nm², a learned potential proposed the guest's sites, r²SCAN relaxed 7 of them, and the lowest sound one was taken. Each denser cell starts from that site in a smaller repeat, with no new search, so it needn't be the lowest form at its coverage, and whether it would form wasn't calculated. Every cell was relaxed as a bicrystal with guests at one of its two boundaries, whose grains could part and slide, and then between perfect crystals as the clean one was. The guests are an ordered array, and not a random one. The dilute guest had no moment over 0.1 μB, so no cell has spin.", "tests": "On 15 ordered grain boundaries in 11 conductors, 25 Å of each crystal in the slab changed the resistance by at most 0.5%. Relaxing a region about 10 Å thicker around each of those boundaries changed its resistance by at most 2%. As a second code, SIESTA with TBtrans repeated 200 of our smaller ordered boundaries in PBEsol, on the same structures and by the same formula. Of those, 95 had a guest, and 183 were drawn at random. It gave no result on 2 more. Our DFT code's whole resistance differed from SIESTA's by a median 1.3%, and by at most 20%. In seven null tests, in which the guest was the host's own atom in a shaken supercell, the resistance came within 1.5% of the clean boundary's, and our margin for a real change is twice that. Without the refined run, what the guests add in the main method moved by a median 0.2% of the clean boundary's resistance, and by at most 3%, in 51 cells of 19 cases. A null test at copper's coherent twin was then 3.6% off, so without that run the margin is 7% at a boundary that reflects under a tenth.", "lab_check": "We found no usable measurement of what a known amount of an impurity adds to a boundary's resistance. On elemental metals' clean boundaries this method missed its lab check, as in earlier studies, since real polycrystals resisted up to several times as much.", "the_dilute_site": {"about": "In r²SCAN, PBEsol and RPBE, on r²SCAN's structures, scaled to each method's lattice, at a fixed length and at 0 K. A negative energy favours the boundary over the guest's lowest site in the bulk. In 20 tests, twice the area moved such an energy by about 0.04 eV on average (3 to 6% of the mean size), and by 0.2 eV at most. The lab check above isn't of these energies.", "sort": "an added atom", "distance_from_the_boundary's_plane_A": 2.1, "segregation_energy_eV": {"r²SCAN": -0.11, "PBEsol": -0.09, "RPBE": -0.09}}, "by_coverage": [{"guests_per_nm2": 1.08, "guests'_spacing_along_their_rows_and_between_those_A": [9.4, 9.9], "doubts": ["Some of these results are doubtful; see the notes after them."], "results": {"r²SCAN": {"specific_resistance_fOhm_m2": 0.382, "conductance_per_fOhm_m2": 0.9271, "perfect_crystal's_ballistic_conductance_per_fOhm_m2": 1.44, "percent_of_channels_reflected": 35.4, "program's_estimate_of_the_k_sum's_error_in_the_conductance_percent": 0.7}, "PBEsol": {"specific_resistance_fOhm_m2": 0.333, "conductance_per_fOhm_m2": 1.007, "perfect_crystal's_ballistic_conductance_per_fOhm_m2": 1.52, "percent_of_channels_reflected": 33.5, "program's_estimate_of_the_k_sum's_error_in_the_conductance_percent": 0.8}, "LAK": {"specific_resistance_fOhm_m2": 0.395, "conductance_per_fOhm_m2": 0.9047, "perfect_crystal's_ballistic_conductance_per_fOhm_m2": 1.41, "percent_of_channels_reflected": 35.8, "program's_estimate_of_the_k_sum's_error_in_the_conductance_percent": 0.8}}, "clean_boundary's_specific_resistance_fOhm_m2": {"r²SCAN": 0.347, "PBEsol": 0.29, "LAK": 0.361}, "added_resistance_fOhm_m2": {"r²SCAN": 0.035, "PBEsol": 0.043, "LAK": 0.035}, "added_as_percent_of_the_clean": {"r²SCAN": 10, "PBEsol": 15, "LAK": 10}, "agreement": "All 3 methods with a value have it raise the resistance, by 10% to 15%.", "in_r²SCAN": {"guest's_neighbours_within_1.25_times_its_shortest_bonds_A": {"Al": [1.86, 1.86, 1.87, 1.89]}, "widening_over_the_clean_boundary_A": 0.04, "grains'_slide_from_the_start_A": 0.01, "largest_change_in_a_distance_under_3.5_A_from_the_start_A": 0.02, "guest's_Bader_charge_e": "left out, as the program doubted its basins"}, "notes_on_the_results": {"doubts": ["In r²SCAN and PBEsol and LAK this cell or the clean one lacks the second, refined self-consistent run, so their difference is less sure."]}}, {"guests_per_nm2": 2.52, "guests'_spacing_along_their_rows_and_between_those_A": [6.3, 6.3], "doubts": ["Some of these results are doubtful; see the notes after them."], "results": {"r²SCAN": {"specific_resistance_fOhm_m2": 0.436, "conductance_per_fOhm_m2": 0.884, "perfect_crystal's_ballistic_conductance_per_fOhm_m2": 1.44, "percent_of_channels_reflected": 38.6, "program's_estimate_of_the_k_sum's_error_in_the_conductance_percent": 0.7}, "PBEsol": {"specific_resistance_fOhm_m2": 0.389, "conductance_per_fOhm_m2": 0.9532, "perfect_crystal's_ballistic_conductance_per_fOhm_m2": 1.52, "percent_of_channels_reflected": 37.1, "program's_estimate_of_the_k_sum's_error_in_the_conductance_percent": 0.8}, "LAK": {"specific_resistance_fOhm_m2": 0.451, "conductance_per_fOhm_m2": 0.8627, "perfect_crystal's_ballistic_conductance_per_fOhm_m2": 1.41, "percent_of_channels_reflected": 38.9, "program's_estimate_of_the_k_sum's_error_in_the_conductance_percent": 0.7}}, "clean_boundary's_specific_resistance_fOhm_m2": {"r²SCAN": 0.347, "PBEsol": 0.29, "LAK": 0.361}, "added_resistance_fOhm_m2": {"r²SCAN": 0.09, "PBEsol": 0.099, "LAK": 0.09}, "added_as_percent_of_the_clean": {"r²SCAN": 26, "PBEsol": 34, "LAK": 25}, "agreement": "All 3 methods with a value have it raise the resistance, by 25% to 34%.", "in_r²SCAN": {"guest's_neighbours_within_1.25_times_its_shortest_bonds_A": {"Al": [1.85, 1.85, 1.87, 1.89]}, "widening_over_the_clean_boundary_A": 0.11, "grains'_slide_from_the_start_A": 0.02, "largest_change_in_a_distance_under_3.5_A_from_the_start_A": 0.13, "guest's_Bader_charge_e": "left out, as the program doubted its basins"}, "notes_on_the_results": {"doubts": ["In r²SCAN and PBEsol and LAK this cell or the clean one lacks the second, refined self-consistent run, so their difference is less sure."]}}, {"guests_per_nm2": 7.56, "guests'_spacing_along_their_rows_and_between_those_A": [2.8, 4.7], "doubts": ["Some of these results are doubtful; see the notes after them."], "results": {"r²SCAN": {"specific_resistance_fOhm_m2": 0.757, "conductance_per_fOhm_m2": 0.6874, "perfect_crystal's_ballistic_conductance_per_fOhm_m2": 1.43, "percent_of_channels_reflected": 52.0, "program's_estimate_of_the_k_sum's_error_in_the_conductance_percent": 0.6}, "PBEsol": {"specific_resistance_fOhm_m2": 0.705, "conductance_per_fOhm_m2": 0.7324, "perfect_crystal's_ballistic_conductance_per_fOhm_m2": 1.51, "percent_of_channels_reflected": 51.6, "program's_estimate_of_the_k_sum's_error_in_the_conductance_percent": 0.6}, "LAK": {"specific_resistance_fOhm_m2": 0.786, "conductance_per_fOhm_m2": 0.6679, "perfect_crystal's_ballistic_conductance_per_fOhm_m2": 1.41, "percent_of_channels_reflected": 52.5, "program's_estimate_of_the_k_sum's_error_in_the_conductance_percent": 0.6}}, "clean_boundary's_specific_resistance_fOhm_m2": {"r²SCAN": 0.347, "PBEsol": 0.29, "LAK": 0.361}, "added_resistance_fOhm_m2": {"r²SCAN": 0.411, "PBEsol": 0.415, "LAK": 0.425}, "added_as_percent_of_the_clean": {"r²SCAN": 118, "PBEsol": 143, "LAK": 118}, "agreement": "All 3 methods with a value have it raise the resistance, by 118% to 143%.", "in_r²SCAN": {"guest's_neighbours_within_1.25_times_its_shortest_bonds_A": {"Al": [1.86, 1.87, 1.87, 2.01]}, "widening_over_the_clean_boundary_A": 0.38, "grains'_slide_from_the_start_A": 0.03, "largest_change_in_a_distance_under_3.5_A_from_the_start_A": 0.52, "guest's_Bader_charge_e": "left out, as the program doubted its basins"}, "notes_on_the_results": {"doubts": ["In r²SCAN and PBEsol and LAK this cell or the clean one lacks the second, refined self-consistent run, so their difference is less sure."]}}], "the_boundary": {"about": "In r²SCAN, for the clean boundary in the periodic bicrystal. A bond joins atoms within 3.41 Å. An atom is disturbed if its neighbours lie, as a root mean square, over a tenth of the shortest bond from their places in either grain. So small an energy is sensitive to the k-points. ", "lattice_constants_A": [3.995, 3.995, 3.995], "energy_J_m2": 0.238, "excess_volume_A3_per_A2": 0.19, "repeat's_area_A2": 13.2, "the_boundary's_plane_is": "a mirror", "disturbed_atoms_per_nm2": 22.7, "net_bonds_missing_per_nm2": 7.6, "shortest_distances_A": {"bicrystal": {"Al–Al": 2.67}, "bulk": {"Al–Al": 2.82}}}, "structure_at_7.56_guests_per_nm2": {"guest's_place_among_the_atoms_between_counted_from_0": 9, "repeat_in_the_plane_A": [[2.8246, 0.0, 0.0], [1.4123, 4.6841, 0.0]], "lower_crystal": {"fills_the_heights_below_A": 4.334, "vectors_A": [[-2.8246, 0.0, 0.0], [1.4123, -4.6841, 0.0], [1.4123, -2.1292, 1.2044]], "atoms_A": [["Al", 0.71, 1.036, 6.14]]}, "atoms_between_A": [["Al", 2.123, 3.169, 4.951], ["Al", 0.71, 1.049, 6.146], ["Al", 3.535, 3.606, 7.342], ["Al", 2.123, 1.481, 8.559], ["Al", 2.123, 4.037, 9.751], ["Al", 0.711, 1.915, 10.985], ["Al", 3.535, 4.471, 12.17], ["Al", 2.123, 2.276, 13.395], ["Al", 3.536, 4.241, 14.786], ["O", 0.711, 0.274, 15.776], ["Al", 0.711, 2.025, 16.398], ["Al", 2.123, 4.051, 17.57], ["Al", 2.123, 1.465, 18.783], ["Al", 3.536, 3.581, 19.979], ["Al", 0.711, 1.02, 21.196], ["Al", 2.123, 3.145, 22.392]], "upper_crystal": {"fills_the_heights_above_A": 22.996, "vectors_A": [[2.8246, 0.0, 0.0], [-1.4123, 4.6841, 0.0], [-1.4123, 2.1292, 1.2044]], "atoms_A": [["Al", 3.535, 3.558, 19.985]]}}, "run_times": ["r²SCAN relaxation between two leads, in our DFT code, 2 runs (27 to 28 atoms): 7 to 33 s each on 16 vCPUs (AMD EPYC).", "r²SCAN relaxation of a bicrystal and its third vector, in our DFT code, 2 runs (154 to 155 atoms): 16 to 67 s each on 32 vCPUs (AMD EPYC).", "r²SCAN relaxation between two leads, in our DFT code, 2 runs (82 to 190 atoms): 33 to 167 s each on 32 vCPUs (AMD EPYC).", "r²SCAN transmission in our DFT code, 2 runs (118 to 274 atoms): 963 to 19,873 s each on 32 vCPUs (AMD EPYC).", "PBEsol transmission in our DFT code, 2 runs (118 to 274 atoms): 836 to 18,401 s each on 32 vCPUs (AMD EPYC).", "LAK transmission in our DFT code, 2 runs (118 to 274 atoms): 1,716 to 22,784 s each on 32 vCPUs (AMD EPYC, Intel Xeon).", "r²SCAN transmission in our DFT code, 2 runs (39 to 40 atoms): 252 to 670 s each on 16 vCPUs (AMD EPYC).", "PBEsol transmission in our DFT code, 2 runs (39 to 40 atoms): 628 to 723 s each on 16 vCPUs (AMD EPYC, Intel Xeon).", "LAK transmission in our DFT code, 2 runs (39 to 40 atoms): 260 to 264 s each on 16 vCPUs (AMD EPYC, Intel Xeon 6975P-C).", "r²SCAN relaxation of a bicrystal and its third vector, in our DFT code, 4 runs (22 to 67 atoms): 5 to 36 s each on 16 vCPUs (AMD EPYC)."]}